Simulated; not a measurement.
{"material": "amorphous SiO₂/largely crystalline HfO₂ with an oxide layer of 75% La and 25% Li", "family": "dipole layers between amorphous silica and largely crystalline hafnia", "design": {"dopant": "La", "codopant": "Li", "share": 25}, "added_cations_1e14_per_cm2": {"La": 5.44, "Li": 1.81}, "method": "Learned potentials made this structure. NEP89 quenched the two films, and PET-MAD relaxed them, and then, with every mass set to 25 u, melted the middle of the stack at 5000 K, held it at 3200 K for 4.5 ps, cooled it to 1400 K in 9 ps and then to 100 K, and relaxed it. r²SCAN at 500 eV (PAW, Γ point, dipole correction) then relaxed it for up to 12 steps, towards 0.12 eV/Å. Atoms tagged 0 stayed where the potentials put them, and those tagged 2 moved as one body. The undoped stacks' and crystalline oxides' values were calculated beforehand in the DFT code, with the same PAW files. A threshold shift is the vacuum step of a blank, which is the same stack with a layer of HfO₂, less this stack's.", "check_against_measurements": "This method missed its check: for six elements, differences between mean shifts were 0.32 V off, where 0.25 was allowed and predicting no change gives 0.44. That supports a large change's direction, and not its size. The other quantities are unchecked. No measured shift was compared for Li.", "limits": "There is no silicon channel, gate metal or fixed charge, and the layer was put at the interface by hand. The potentials have no explicit long-range electrostatics. PET-MAD's energies favour large dipoles more than r²SCAN's do, so it probably exaggerates differences between layers. The slab's free faces can set its gap. The melt's height is fixed by an assumed volume for each oxide, which the added thickness mostly repeats.", "note": "This is one small glass. Its step scatters from glass to glass by 0.6 to 1.2 V, depending on the layer, so only the mean of many is a prediction. A state's shares are as the DFT code divides it among the atoms, and another division would give other shares.", "zero_of_the_shifts": "The blank only adds HfO₂ to HfO₂, which should shift nothing, yet its vacuum step lies 0.26 ± 0.05 V from that of the stack with no layer, for an unknown cause. So the zero of these shifts is unsure by about that much, and those from the blank were mostly more negative than the measured ones.", "threshold_shift_of_all_cells_V": {"mean": -0.738, "standard_error": 0.068, "cells": 127, "mean_from_the_stack_with_no_layer": -0.471}, "r2SCAN": {"vacuum_step_hafnia_less_silica_eV": -1.149, "slab_gap_eV": 4.144, "highest_filled_state_shares": {"O": 0.94, "Si": 0.02, "Hf": 0.01, "La": 0.03, "Li": 0.0}, "lowest_empty_state_shares": {"O": 0.39, "Si": 0.0, "Hf": 0.61, "La": 0.0, "Li": 0.0}, "threshold_shift_V": -0.234, "largest_force_left_eV_per_angstrom": 0.103, "dopants": {"La": {"effective_coordination_number": 4.93, "oxygen_bond_angstrom": 2.389, "share_of_its_oxygens_on_Si": 0.37, "share_of_its_oxygens_on_Hf": 0.74}, "Li": {"effective_coordination_number": 3.43, "oxygen_bond_angstrom": 1.97, "share_of_its_oxygens_on_Si": 0.12, "share_of_its_oxygens_on_Hf": 0.88}}, "Si_O_Si_bridges": 42, "oxygens_on_one_Si": 12, "O_O_bonds": 0}, "structure_from_the_learned_potentials": {"cell_angstrom": [10.5, 10.5, 29.0], "elements": "O O O O O O O O Si O Si O O O Si O Si O O Si O Si O O Si Si Si O O O Si O O O Si O Si O O O Si O O O O O O O O Si Si Si Si O Si O O O O Si O O Si O Si O Si O O O Si Si Hf O O Hf Hf O O O O Hf O O O O O Hf O Hf O O O O Hf O O Hf O Hf O Hf O O O O O O Hf O O O O Hf Hf Hf O Hf O O Hf O O O Hf O Hf O O O Hf Hf O O Hf O Hf O O O Hf O Hf O La O La O O O La O La O La O Li La Li O O O", "tags": "001010101101101100101000000111100101010101101000101000101111001110101011212122221212212111121121211212122211222212112122112122122122112111121211111111111111111111", "positions_angstrom": [[5.346, 7.885, 5.47], [6.791, 5.822, 5.871], [8.546, 9.333, 9.737], [0.037, 2.566, 6.686], [8.062, 7.18, 11.5], [3.437, 4.273, 8.105], [8.958, 4.924, 12.215], [1.665, 0.792, 5.718], [2.968, 9.469, 16.655], [7.47, 1.151, 10.429], [1.586, 2.216, 6.48], [7.362, 4.965, 10.038], [0.561, 9.273, 10.906], [2.336, 8.826, 7.216], [8.372, 0.405, 9.285], [1.8, 3.356, 10.031], [7.77, 0.373, 6.319], [4.191, 5.452, 5.846], [6.466, 5.322, 12.564], [1.474, 7.513, 7.693], [7.063, 9.497, 11.859], [8.383, 5.905, 6.14], [7.542, 0.557, 7.914], [5.347, 9.317, 7.666], [9.937, 8.491, 5.93], [5.214, 8.133, 8.781], [2.143, 9.734, 5.855], [1.175, 1.303, 11.54], [3.115, 0.481, 16.117], [4.109, 8.223, 9.939], [0.042, 0.316, 10.976], [5.153, 6.782, 7.866], [8.458, 3.424, 8.006], [3.033, 2.971, 12.498], [2.932, 2.97, 8.92], [4.033, 5.77, 11.076], [5.375, 6.476, 6.269], [2.497, 8.268, 15.708], [8.534, 5.994, 7.765], [2.458, 7.829, 11.828], [9.028, 3.075, 6.508], [7.001, 1.392, 13.004], [9.898, 4.82, 9.769], [8.937, 9.77, 6.02], [0.633, 3.923, 12.152], [9.098, 7.178, 5.394], [3.725, 9.862, 5.414], [1.899, 6.135, 6.913], [9.932, 0.867, 9.536], [8.52, 4.809, 8.876], [7.55, 8.48, 10.682], [2.922, 4.879, 6.674], [5.168, 9.394, 6.038], [10.449, 7.977, 7.385], [7.581, 1.771, 14.519], [0.84, 8.941, 5.151], [6.551, 7.89, 9.616], [4.941, 7.843, 12.552], [4.357, 9.227, 17.529], [1.753, 2.832, 11.579], [6.382, 10.398, 5.605], [2.355, 1.893, 7.866], [1.232, 7.797, 10.785], [4.211, 2.484, 9.746], [7.719, 0.495, 11.907], [8.192, 1.866, 5.811], [3.984, 7.343, 11.376], [2.261, 3.598, 5.882], [1.574, 7.338, 9.285], [8.988, 4.465, 5.656], [10.322, 5.072, 11.32], [7.629, 5.591, 11.549], [3.91, 2.468, 23.424], [9.908, 0.25, 16.72], [2.621, 4.221, 23.794], [5.805, 7.74, 18.067], [1.245, 4.22, 22.324], [0.123, 9.47, 22.027], [7.902, 5.963, 21.833], [7.897, 9.465, 21.833], [7.323, 0.472, 15.478], [3.907, 9.468, 23.424], [5.565, 5.663, 15.307], [5.376, 5.969, 22.026], [5.061, 7.718, 23.845], [6.578, 4.231, 20.263], [2.649, 9.468, 21.841], [6.648, 4.368, 16.369], [1.748, 6.054, 17.998], [10.06, 4.136, 14.606], [6.805, 5.772, 18.051], [7.867, 7.717, 23.785], [6.695, 0.732, 20.244], [6.496, 2.823, 15.08], [1.244, 7.721, 22.326], [1.873, 9.497, 18.008], [2.616, 0.718, 23.795], [3.121, 9.608, 19.756], [1.643, 7.749, 20.099], [3.913, 5.968, 23.422], [9.12, 1.115, 19.41], [6.496, 4.22, 22.319], [6.886, 2.777, 17.892], [10.308, 7.721, 23.849], [5.063, 4.219, 23.846], [2.619, 7.721, 23.797], [1.072, 3.677, 15.746], [1.327, 4.11, 20.185], [9.156, 9.468, 23.416], [2.653, 5.972, 21.84], [0.125, 2.47, 22.028], [5.372, 9.47, 22.029], [3.787, 4.226, 19.62], [9.157, 2.469, 23.417], [8.414, 9.361, 16.227], [0.258, 0.512, 18.45], [5.059, 0.72, 23.848], [2.68, 2.568, 19.753], [7.866, 0.721, 23.782], [10.306, 0.719, 23.846], [0.46, 7.691, 18.294], [6.757, 7.992, 16.296], [7.868, 4.222, 23.794], [9.626, 6.394, 18.879], [6.489, 0.72, 22.316], [7.899, 2.477, 21.833], [8.019, 9.736, 19.742], [0.128, 5.971, 22.033], [10.31, 4.218, 23.848], [1.525, 0.598, 20.227], [1.242, 0.72, 22.324], [9.157, 5.967, 23.419], [10.082, 8.057, 16.55], [7.057, 7.762, 19.906], [6.491, 7.72, 22.316], [4.297, 6.377, 17.91], [3.074, 6.16, 19.618], [3.939, 0.914, 19.262], [8.663, 8.67, 14.381], [2.651, 2.466, 21.842], [7.937, 5.757, 19.708], [5.373, 2.47, 22.028], [7.647, 2.517, 19.701], [8.986, 3.994, 19.525], [0.134, 4.262, 18.02], [0.296, 5.955, 14.281], [4.915, 3.732, 11.482], [1.423, 2.195, 18.129], [9.331, 0.33, 12.08], [4.658, 3.678, 16.886], [0.434, 8.054, 14.316], [8.725, 4.575, 16.013], [5.331, 1.177, 17.067], [9.87, 9.199, 19.15], [3.397, 5.357, 16.058], [9.056, 2.367, 14.31], [5.344, 4.345, 18.746], [6.559, 7.409, 14.0], [1.831, 1.936, 16.15], [4.255, 7.927, 19.862], [7.104, 9.712, 18.01], [0.3, 6.616, 11.424]]}, "structure_after_r2SCAN": {"cell_angstrom": [10.5, 10.5, 29.0], "elements": "O O O O O O O O Si O Si O O O Si O Si O O Si O Si O O Si Si Si O O O Si O O O Si O Si O O O Si O O O O O O O O Si Si Si Si O Si O O O O Si O O Si O Si O Si O O O Si Si Hf O O Hf Hf O O O O Hf O O O O O Hf O Hf O O O O Hf O O Hf O Hf O Hf O O O O O O Hf O O O O Hf Hf Hf O Hf O O Hf O O O Hf O Hf O O O Hf Hf O O Hf O Hf O O O Hf O Hf O La O La O O O La O La O La O Li La Li O O O", "tags": "001010101101101100101000000111100101010101101000101000101111001110101011212122221212212111121121211212122211222212112122112122122122112111121211111111111111111111", "positions_angstrom": [[5.346, 7.885, 5.47], [6.791, 5.822, 5.871], [8.506, 9.37, 9.752], [0.037, 2.566, 6.686], [8.022, 7.264, 11.544], [3.437, 4.273, 8.105], [8.929, 4.961, 12.183], [1.665, 0.792, 5.718], [2.512, 9.839, 16.545], [7.464, 1.233, 10.394], [1.586, 2.216, 6.48], [7.368, 5.025, 10.037], [0.494, 9.324, 10.992], [2.336, 8.826, 7.216], [8.361, 0.439, 9.287], [1.782, 3.351, 10.012], [7.77, 0.373, 6.319], [4.191, 5.452, 5.846], [6.442, 5.398, 12.566], [1.474, 7.513, 7.693], [6.973, 9.612, 11.82], [8.383, 5.905, 6.14], [7.542, 0.557, 7.914], [5.347, 9.317, 7.666], [9.937, 8.491, 5.93], [5.214, 8.133, 8.781], [2.143, 9.734, 5.855], [1.108, 1.366, 11.586], [2.638, 0.851, 16.007], [4.046, 8.236, 9.864], [-0.013, 0.379, 11.01], [5.153, 6.782, 7.866], [8.458, 3.424, 8.006], [3.001, 3.011, 12.489], [2.932, 2.97, 8.92], [4.018, 5.798, 11.064], [5.375, 6.476, 6.269], [2.034, 8.639, 15.598], [8.534, 5.994, 7.765], [2.41, 7.832, 11.788], [9.028, 3.075, 6.508], [6.833, 1.562, 12.888], [9.9, 4.803, 9.748], [8.937, 9.77, 6.02], [0.64, 4.021, 12.128], [9.098, 7.178, 5.394], [3.725, 9.862, 5.414], [1.899, 6.135, 6.913], [9.921, 0.886, 9.542], [8.52, 4.809, 8.876], [7.495, 8.55, 10.706], [2.922, 4.879, 6.674], [5.168, 9.394, 6.038], [10.449, 7.977, 7.385], [7.235, 2.096, 14.419], [0.84, 8.941, 5.151], [6.522, 7.899, 9.652], [4.891, 7.984, 12.412], [3.936, 9.576, 17.334], [1.719, 2.886, 11.575], [6.382, 10.398, 5.605], [2.355, 1.893, 7.866], [1.167, 7.848, 10.782], [4.199, 2.493, 9.766], [7.637, 0.604, 11.892], [8.192, 1.866, 5.811], [3.925, 7.376, 11.302], [2.261, 3.598, 5.882], [1.53, 7.391, 9.288], [8.988, 4.465, 5.656], [10.303, 5.12, 11.288], [7.597, 5.669, 11.546], [3.428, 2.869, 23.304], [9.508, 0.624, 16.598], [2.139, 4.622, 23.674], [5.37, 8.1, 17.921], [0.763, 4.62, 22.204], [-0.36, 9.871, 21.907], [7.42, 6.364, 21.713], [7.415, 9.866, 21.712], [6.92, 0.862, 15.435], [3.425, 9.869, 23.304], [5.114, 5.99, 15.199], [4.894, 6.37, 21.906], [4.579, 8.119, 23.725], [6.081, 4.621, 20.136], [2.166, 9.869, 21.721], [6.18, 4.667, 16.227], [1.286, 6.461, 17.895], [9.632, 4.512, 14.517], [6.346, 6.119, 17.901], [7.384, 8.118, 23.665], [6.213, 1.128, 20.124], [6.107, 3.18, 14.837], [0.762, 8.122, 22.206], [1.436, 9.866, 17.902], [2.134, 1.119, 23.675], [2.644, 9.998, 19.665], [1.172, 8.152, 20.0], [3.43, 6.369, 23.302], [8.632, 1.51, 19.262], [6.014, 4.62, 22.199], [6.41, 3.133, 17.75], [9.825, 8.121, 23.729], [4.581, 4.619, 23.726], [2.136, 8.122, 23.677], [0.651, 4.1, 15.674], [0.844, 4.488, 20.07], [8.673, 9.869, 23.296], [2.17, 6.373, 21.72], [-0.357, 2.871, 21.908], [4.889, 9.871, 21.909], [3.301, 4.618, 19.485], [8.675, 2.87, 23.297], [7.997, 9.739, 16.158], [-0.209, 0.905, 18.341], [4.576, 1.12, 23.728], [2.211, 2.95, 19.635], [7.383, 1.122, 23.661], [9.823, 1.12, 23.725], [-0.014, 8.079, 18.214], [6.388, 8.332, 16.191], [7.386, 4.622, 23.674], [9.146, 6.791, 18.781], [6.006, 1.121, 22.196], [7.417, 2.878, 21.713], [7.538, 10.14, 19.621], [-0.354, 6.372, 21.912], [9.828, 4.618, 23.727], [1.05, 0.996, 20.114], [0.76, 1.12, 22.204], [8.675, 6.368, 23.299], [9.653, 8.441, 16.457], [6.575, 8.149, 19.768], [6.009, 8.121, 22.195], [3.848, 6.734, 17.812], [2.617, 6.562, 19.503], [3.463, 1.296, 19.147], [8.283, 9.103, 14.308], [2.168, 2.867, 21.722], [7.447, 6.14, 19.576], [4.891, 2.871, 21.908], [7.156, 2.91, 19.576], [8.49, 4.386, 19.398], [-0.312, 4.662, 17.948], [-0.141, 6.337, 14.191], [4.902, 3.742, 11.52], [0.96, 2.586, 18.018], [9.253, 0.425, 12.102], [4.179, 3.976, 16.719], [0.033, 8.463, 14.229], [8.24, 4.972, 15.846], [4.863, 1.505, 16.92], [9.395, 9.598, 19.038], [2.903, 5.701, 15.94], [8.715, 2.688, 14.27], [4.857, 4.75, 18.598], [6.391, 7.561, 13.939], [1.4, 2.341, 16.064], [3.776, 8.329, 19.737], [6.632, 10.094, 17.892], [0.204, 6.676, 11.361]]}, "run_times": ["melt and quench of 2 cells with the learned potential PET-MAD, 64 runs (162 atoms): 2,010 to 5,324 s each on 4 vCPUs (AMD EPYC, Intel Xeon).", "r²SCAN relaxation, 127 runs (162 atoms): 122 to 1,111 s each on 16 vCPUs (AMD EPYC, Intel Xeon).", "HSE06 single point, 4 runs (162 atoms): 418 to 564 s each on 16 vCPUs (AMD EPYC)."]}